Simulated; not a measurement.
{"property": "binding of a point defect to a dislocation", "host": "Si", "host_structure": "diamond-cubic", "dislocation": "90° Shockley partial", "burgers_vector": "1/6⟨112⟩, 2.22 Å long", "line": "⟨110⟩", "glide_plane": "{111}", "form": "glide set, with the double-period reconstruction", "defect": "Re in place of Si", "series": ["Substitutes for Si, and its vacancy, at the 90° Shockley partial (double period) in Si, by defect", "Re in place of Si at the dislocations of Si, by dislocation", "Substitutional Re at the 90° Shockley partial (double period) in diamond-cubic elements, by host"], "definition": "The defect's energy in the perfect crystal less that at its best place found at the core, each over the same cell without it, so that a positive value means attraction. The defect is defined by the atoms added and removed, and may take any shape. The main value has the Fermi level at the middle of each method's own gap, and on each side the charge that HSE06 makes stable there, among those found. The cores' own bands keep their filling.", "cell": "A periodic cell of 576 atoms, 15.4 Å long along the line, has two straight dislocations of opposite sign, joined by a ribbon of intrinsic stacking fault. Each lies 19 Å from the nearest other, and the cell was strained to cancel its mean stress, except along the line. One dislocation takes the defect.", "method": "Plane-wave PAW DFT in our DFT code, at 0 K, with no vibrations or spin–orbit coupling. Every run has a cutoff of 330 eV (the middle of its fade, and below the program's default for many elements) and Gaussian smearing of 0.01 eV. r²SCAN relaxed the structures, at its own lattice. The values in HSE06 and a dielectric-dependent r²SCAN hybrid (8.5% exact exchange, which is 1/ε∞ in r²SCAN) are single points on those. Each supercell's energy follows our DFT code's search for lower electronic states, magnetic ones included. The reference is a perfect supercell of 576 atoms with the same length along the line. Forces are under 0.02 eV/Å, at the k-point (¼, ¼, ¼). Charged cells have Kumagai and Oba's correction, with r²SCAN's static permittivity (a mean of 11.7), and the two cells are aligned by the potential at the atoms farthest from the cores. A charge counts only where our own test finds its carriers bound to the defect, and not spread through the cell or along a core. A carrier that only a hybrid's own relaxation would trap is missed.", "search": "At the core the learned potential PET-MAD made 79 relaxations, from unlike sites and from random leaps. At each charge of the main search another learned potential relaxed 59 starts. DFT relaxed 18 structures: the lowest of those and some sites picked for their strain or bonding, and at other charges its own lowest and some with a bond opened. The perfect crystal was searched likewise, with 6 in DFT.", "known_errors": "This kind of calculation missed its small check against measurements. In Si, r²SCAN binds neutral O 44% and neutral B 90% more strongly than measured, and neutral Au 53% more weakly, though measurements average over sites. A weaker check of sites, mostly against images of nitride alloys, passed with 9 of 10: in eight cases in GaN, AlN and diamond (four from one experiment) r²SCAN puts the solute on the observed side of the core, as its size alone would, and in GaN it picks the dislocation that gathers more Al, but not the one that gathers more Mg. Binding energies in other hosts, and the charge levels, are unchecked. In 15 repeats, a cell with 1.8 times the atoms changed r²SCAN's binding by 0.025 eV (3%) on average, and by up to 0.08 eV (20%) for a charged dopant in GaAs. In 5, a longer line changed it by 0.016 eV (1%) on average. In 29 random cases, two searches from different seeds, one twice as wide and neither with exchanges of atoms, gave main values within 0.05 eV in 25. For a vacancy and an interstitial in SiC they differed by 0.6 and 0.7 eV (19 and 66%). In 6 cases the energy at some charge differed by over 0.1 eV, so the other charges and the levels are less sure. On 67 bindings in 14 semiconductors, r²SCAN in VASP differed by 0.024 eV (2%) on average, and at most by 0.18 eV (43%), for Cu in InP. That leaves out five in which VASP ended in another spin state, and those in which it gave no value. In 58 tests of r²SCAN, PBEsol and RPBE on small cells, these settings gave forces within 0.5% of those at 600 eV with the default cores.", "charge": {"at_the_core": -1, "in_the_perfect_crystal": -1}, "binding_energy_eV": {"r²SCAN": 0.84, "HSE06": 1.09, "dielectric-dependent r²SCAN hybrid": 0.9}, "agreement": "All find attraction. They span 0.25 eV, or 27% of their mean size.", "by_charge": {"+1": {"r²SCAN at the core": "7 Si at 2.35–2.74 Å, 0.0 μB, but not stable while the clean core is neutral, so the core itself may hold these carriers", "r²SCAN in the perfect crystal": "9 Si at 2.37–2.89 Å, 0.0 μB, and metastable, as freeing carriers to a band gains 1.17 eV"}, "0": {"r²SCAN at the core": "5 Si at 2.29–2.63 Å, 1.0 μB", "r²SCAN in the perfect crystal": "4 Si at 2.37 Å, 1.0 μB", "binding_eV": {"r²SCAN": 0.85, "HSE06": 0.94}}, "−1": {"r²SCAN at the core": "6 Si at 2.31–2.70 Å, 0.0 μB", "r²SCAN in the perfect crystal": "4 Si at 2.34 Å, 0.0 μB", "binding_eV": {"r²SCAN": 0.84, "HSE06": 1.09}}, "−2": {"r²SCAN at the core": "6 Si at 2.30–2.66 Å, 1.0 μB, but not stable while the clean core is neutral, so the core itself may hold these carriers", "r²SCAN in the perfect crystal": "not calculated"}}, "charge_levels": {"about": "Transitions between the charges that count, in eV above the perfect crystal's valence edge, so with no shallow, hydrogen-like ones. HSE06 has only the charges that r²SCAN makes stable in or near its gap, at the core or in the crystal. The core's are given only within the window in which the clean core stays neutral, as judged by the clean array's bands and by opening a bond to trap two carriers.", "r²SCAN": {"crystal's_gap": 0.77, "in_the_perfect_crystal": {"0/−1": 0.21}, "window": [0.07, 0.59], "at_the_core": {"0/−1": 0.21}, "binding_eV_with_the_Fermi_level_at_the_window's_ends": [0.85, 0.84]}, "HSE06": {"crystal's_gap": 1.15, "in_the_perfect_crystal": {"0/−1": 0.48}, "window": [0.09, 0.97], "at_the_core": {"0/−1": 0.33}, "binding_eV_with_the_Fermi_level_at_the_window's_ends": [0.94, 1.09]}}, "by_place": {"about": "r²SCAN's binding at each unlike place that it relaxed, with the charge 0 there and in the perfect crystal.", "columns": ["x from the core's middle (Å)", "y", "the clean site's volume (% over the crystal's)", "nearest atoms", "binding (eV)"], "rows": [[0.0, 0.3, 2.3, "5 Si at 2.29–2.63 Å", 0.85], [0.1, 0.3, 2.2, "5 Si at 2.29–2.60 Å", 0.64], [0.8, -1.4, 2.3, "7 Si at 2.35–2.73 Å", 0.51], [-1.3, -0.6, 0.8, "6 Si at 2.34–2.70 Å", 0.29], [0.1, 2.8, 6.6, "4 Si at 2.38–2.41 Å", 0.13], [1.4, 1.0, 2.3, "6 Si at 2.33–2.82 Å", 0.13], [0.7, -0.5, 0.0, "4 Si at 2.33–2.43 Å", 0.12], [-11.0, -8.9, 0.1, "4 Si at 2.37 Å", 0.01, "between the dislocations"], [-2.1, -3.5, -5.9, "4 Si at 2.32–2.36 Å", -0.07]]}, "structures_in_r²SCAN": {"about": "Of the main states. Atoms are given in Å from the guest, with z along the line, and at the core y normal to {111}. The crystal's nearest neighbours are 2.36 Å apart. A Löwdin charge depends on its basis, and suits only a comparison of the two places.", "clean_core": {"period_ang": 7.7, "in_7.70_ang_of_line": {"rings_of_3_4_5_or_7_atoms": {"5": 4, "7": 8}, "atoms_without_their_four_usual_neighbours": {}}, "shortest_and_longest_bonds_ang": {"Si–Si": [2.31, 2.46]}, "least_and_greatest_bond_angle_deg": [94, 134]}, "at_the_core": {"ang_from_the_core's_middle": 0.1, "side": "level with its middle", "clean_site's_Voronoi_volume_percent_over_the_crystal's": 2.3, "clean_site's_neighbours": {"Si": 4}, "electron's_potential_energy_at_the_clean_site_over_the_far_atoms'_eV": -0.11, "nearest_atoms": "6 Si at 2.31–2.70 Å", "ang_off_its_site": 0.93, "host_atoms_that_moved_over_0.3_bonds": 0, "Lowdin_charge_e": 0.1, "moment_added_to_the_cell_muB": 0.0, "charge_correction_eV": 0.06, "atoms": ["Re 0.00 0.00 0.00", "Si 0.03 -0.63 -2.22", "Si 0.94 -0.31 2.13", "Si 0.03 2.38 -0.58", "Si -2.40 -0.46 -0.69", "Si 2.46 -0.47 -0.65", "Si 0.06 -2.49 1.06", "Si -0.65 0.43 3.65", "Si -1.14 3.44 1.26", "Si -3.69 0.41 1.16", "Si 1.14 -3.69 -0.64", "Si 0.19 -2.92 -2.62", "Si 3.93 0.37 1.06", "Si 2.24 3.43 -0.67", "Si -3.07 -2.74 -0.68"]}, "in_the_perfect_crystal": {"nearest_atoms": "4 Si at 2.34 Å", "ang_off_its_site": 0.0, "host_atoms_that_moved_over_0.3_bonds": 0, "Lowdin_charge_e": 0.06, "moment_added_to_the_cell_muB": 0.0, "charge_correction_eV": 0.07, "atoms": ["Re 0.00 0.00 0.00", "Si 1.10 -0.78 1.91", "Si 1.10 -0.78 -1.91", "Si -2.21 -0.78 0.00", "Si 0.00 2.34 0.00", "Si 0.00 0.00 3.85", "Si 0.00 0.00 -3.85", "Si -2.23 -3.14 0.00", "Si 1.11 -3.14 -1.93", "Si 3.33 0.00 -1.93", "Si 1.11 -3.14 1.93", "Si 3.33 0.00 1.93", "Si 2.22 3.15 0.00", "Si -3.34 0.00 -1.92", "Si -3.34 0.00 1.92", "Si -1.11 3.15 -1.92", "Si -1.11 3.15 1.92"]}}, "run_times": ["r²SCAN relaxation of the host alone in the dipole's cell, with a search for lower electronic states, in our DFT code (576 atoms): 339 s on 32 vCPUs (AMD EPYC).", "a search of a defect's sites and shapes, with the learned potential PET-MAD, 2 runs (576 atoms): 250 to 257 s each on 16 vCPUs (AMD EPYC, Intel Xeon).", "r²SCAN relaxation of the defect in the dipole's cell, with a search for lower electronic states, in our DFT code, 18 runs (576 atoms): 47 to 108 s each on one H100.", "relaxations with a learned potential, and not DFT, 7 runs (576 atoms): 4 to 17 s each on one shared H100.", "r²SCAN relaxation of the host after the guest has left, in the dipole's cell, with a search for lower electronic states, in our DFT code, 2 runs (576 atoms): 27 to 30 s each on one H100.", "HSE06 single point of the defect in the dipole's cell, with a search for lower electronic states, in our DFT code, 4 runs (576 atoms): 57 to 74 s each on one H100.", "HSE06 single point of the host alone in the dipole's cell, with a search for lower electronic states, in our DFT code (576 atoms): 44 s on one H200.", "r²SCAN relaxation of carriers that the clean core traps, in the dipole's cell, with a search for lower electronic states, in our DFT code, 2 runs (576 atoms): 328 to 339 s each on 32 vCPUs (AMD EPYC).", "dielectric-dependent r²SCAN hybrid single point of the defect in the dipole's cell, with a search for lower electronic states, in our DFT code (576 atoms): 130 s on one H100.", "dielectric-dependent r²SCAN hybrid single point of the host alone in the dipole's cell, with a search for lower electronic states, in our DFT code (576 atoms): 54 s on one H200.", "r²SCAN relaxation of the host alone in the perfect supercell, with a search for lower electronic states, in our DFT code (576 atoms): 321 s on 32 vCPUs (AMD EPYC).", "r²SCAN relaxation of the defect in the perfect supercell, with a search for lower electronic states, in our DFT code, 6 runs (576 atoms): 45 to 220 s each on one H100.", "HSE06 single point of the defect in the perfect supercell, with a search for lower electronic states, in our DFT code, 2 runs (576 atoms): 59 to 275 s each on one H100.", "HSE06 single point of the host alone in the perfect supercell, with a search for lower electronic states, in our DFT code (576 atoms): 47 s on one H100.", "dielectric-dependent r²SCAN hybrid single point of the defect in the perfect supercell, with a search for lower electronic states, in our DFT code (576 atoms): 73 s on one H100.", "dielectric-dependent r²SCAN hybrid single point of the host alone in the perfect supercell, with a search for lower electronic states, in our DFT code (576 atoms): 56 s on one H200."]}